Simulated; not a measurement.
{"formula": "Mn2VSe4", "space_group": "C2/m", "property": "magnetocrystalline anisotropy and orbital moments", "method": {"name": "r²SCAN with spin–orbit coupling, in the projected form, by second variation, summed by tetrahedra, without the spins' canting", "program": "dft", "known_error": "On 20 ferromagnetic metals in our tests, given their measured structures and orders, it had the measured easy direction for 16 and the anisotropy constant within a factor of two for 10, but another order can reverse its sign. r²SCAN has no unique form for spins that can tilt. On 60 random magnets with small cells, in the DFT code but with smearing, older PAW data and coarser k-meshes, the spin–orbit part in its multicollinear form, which we trust less, differed from the projected form's by a median of 21%, and had the other sign for 6."}, "notes": ["The anisotropy field is 2K/M, the magnetic hardness is √(K/μ₀M²), and the bound on the energy product is for a coercivity as large as that field.", "The anisotropy is for 0 K, and includes the dipolar energy. We haven't tested the orbital moments against measurements.", "An element's sites are numbered as they come in the structure.", "The remaining notes are on the crystal's structure and ground state.", "Without a U, r²SCAN can turn an insulating sulfide or selenide with moments into a metal, as r²SCAN did GaV₄S₈ in our tests, though most such metals had no gap in HSE06 either.", "r²SCAN can give a metal moments that are too large, or that the real one lacks, and can choose the wrong order."], "structure": {"cell": {"a": 13.185, "b": 3.768, "c": 6.48, "beta": 117.35}, "sites": [["Mn", "4i", 0.268, 0, 0.289], ["V", "2a", 0, 0, 0], ["Se", "4i", 0.1136, 0, 0.4404], ["Se", "4i", 0.3683, 0, 0.0218]], "relaxed_in": "r²SCAN", "starting_structure": "a calculated one from the Alexandria database"}, "values": {"anisotropy_constant_MJ_per_m3": 0.1, "anisotropy_energy_meV_per_magnetic_atom": 0.03, "easy_axis": "[0.31 0 1]", "hard_axis": "[2 0 −1]", "direction_is_clear_of_the_k_point_error": true, "anisotropy_field_T": 0.28, "magnetic_hardness_parameter": 0.4, "bound_on_the_energy_product_kJ_per_m3": 138, "spin_magnetisation_T": 0.9, "orbital_moments_μB": {"spins along [0.31 0 1]": {"Mn": 0.019, "V": -0.02, "Se1": 0.022, "Se2": 0.004}, "spins along b": {"Mn": 0.017, "V": -0.043, "Se1": 0.014, "Se2": 0.01}}}, "ground_state": {"method": "r²SCAN", "program": "dft", "energy_above_hull_meV_per_atom": 33, "magnetic_order": "ferromagnetic"}, "notes_on_the_results": {"notes": ["Spin–orbit coupling is added to the collinear state by second variation. In r²SCAN the spin moments within atomic spheres are Mn 4.13, V 2.15, Se1 −0.11, Se2 −0.05 μB. The magnetic atoms are taken to be those of Mn and V.", "The easiest direction is [0.31 0 1]. Spins along b cost 0.0300 meV per magnetic atom more, and along [2 0 −1], the hardest, 0.0342. The barrier between the first two is K = 0.101 MJ/m³, to within about 0.038 from the k-points and how they are summed.", "In meV per magnetic atom, the energy along b less that along [0.31 0 1] is made of +0.0349 from spin–orbit coupling in second variation with smearing, +0.0003 from removing the smearing and −0.0053 from the dipolar fields between the atoms (without a sample's shape). Half the change in each element's spin–orbit energy is Mn +0.0007, V −0.0179, Se +0.0535. That splits what two elements cause together equally between them, and would add up to the first part if second order were exact.", "Orbital moments are means over a site's atoms, projected on orthogonalised (Löwdin) atomic orbitals, in second variation, and positive where parallel to the atom's spin.", "The dipolar part is summed over the spin density of the run without spin–orbit coupling. It leaves out each atom's field on itself, taking an atom to be all the points that lie nearest to it.", "In its projected form, r²SCAN sees the spin density only along the direction that is being tested, so a tilt of the spins away from that direction has no exchange field. Symmetry lets the spins cant when they lie along some of these directions. The projected form leaves out the energy of that canting, which can exceed the whole anisotropy, and reverse its sign.", "The finest k-mesh has 2,400 points. The directions' energies are summed on it by tetrahedra, which have no smearing but converge more slowly with the k-mesh. The density, the spin and orbital moments and the elements' shares have a Gaussian smearing of 0.1 eV. The PAW data and the cutoff, of 528 eV, are the defaults of the DFT code."]}, "run_times": {"this_property": ["r²SCAN single point (7 atoms, 300 k-points, spin-polarised): 78 s on 4 vCPUs (Intel Xeon).", "NumPy and SciPy, dipolar sum over the spin density: 12 s on 4 vCPUs (Intel Xeon).", "r²SCAN single point with force-theorem magnetic anisotropy, continued from the converged state (7 atoms, 300 k-points, 2,400-point k-mesh for the non-self-consistent bands, spin-polarised): 5.9 min on 4 vCPUs (Intel Xeon).", "Together these used 30 vCPU-minutes."]}}